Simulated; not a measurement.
{"formula": "Mg(BF4)2", "space_group": "C2/m", "property": "Seebeck coefficient against doping and temperature", "of": {"carriers": "holes"}, "method": {"name": "Boltzmann equation at a constant relaxation time, on r²SCAN's bands with spin–orbit coupling and without rVV10", "program": "The DFT code and BoltzTraP2 26.3.1", "known_error": "In our only tests with gaps over 1 eV in r²SCAN, on three oxides and TiCoSb, whose gaps reach 2.2 eV, it fell short of all 14 measured coefficients, typically by a third."}, "notes": ["BoltzTraP2 interpolated the bands from 167 k-points that symmetry leaves distinct, and misses further points near the edges by about 1 meV.", "Each mass is that of one parabolic band with as many holes and the same conductivity or Seebeck coefficient.", "The values without an axis are for grains of all orientations side by side. In so low a symmetry the axes are the conductivity's principal ones, which are found anew at each doping and temperature.", "While one sign of carrier conducts, the coefficient depends on how the relaxation time changes with energy, and not on its length. The second set of values has scattering in proportion to the density of states, which in doped crystals missed measurements by more, nearly always falling short, and sometimes had the wrong sign.", "Doping only moves the Fermi level in the static crystal's bands, which is crude at 10²¹ per cm³. Phonon drag and polarons are left out, and whether the crystal can be so doped or so heated isn't calculated.", "The remaining notes are on the crystal's structure and ground state.", "The gap of a halide in r²SCAN+rVV10 is typically 25 to 35% too narrow, by our tests."], "caution": "Some of these results are doubtful; see the notes after them.", "structure": {"cell": {"a": 8.75, "b": 5.094, "c": 5.433, "beta": 89.83}, "sites": [["Mg", "2a", 0, 0, 0], ["B", "4i", 0.3407, 0, 0.2979], ["F", "4i", 0.2017, 0, 0.1639], ["F", "4i", 0.3171, 0, 0.543], ["F", "8j", 0.0748, 0.2758, 0.777]], "relaxed_in": "r²SCAN+rVV10", "starting_structure": "a calculated one, made by putting other elements into a structure from the Materials Project or the Crystallography Open Database and relaxing it with the learned potential PET-OMat"}, "values": {"net_doping_per_cm3": [1e+18, 1e+19, 1e+20, 1e+21], "seebeck_coefficient_microvolt_per_K": {"300 K": [796, 598, 400, 200], "600 K": [865, 667, 469, 272], "900 K": [915, 717, 518, 322]}, "seebeck_coefficient_with_scattering_by_density_of_states_microvolt_per_K": {"300 K": [771, 572, 374, 174], "600 K": [834, 635, 437, 239], "900 K": [890, 692, 494, 298]}, "seebeck_coefficient_by_axis_microvolt_per_K": {"best conducting": {"300 K": [796, 597, 399, 198], "600 K": [850, 651, 453, 254], "900 K": [888, 690, 492, 330]}, "second": {"300 K": [790, 592, 393, 191], "600 K": [859, 661, 462, 266], "900 K": [922, 724, 525, 293]}, "third": {"300 K": [888, 690, 494, 317], "600 K": [978, 780, 581, 382], "900 K": [977, 779, 581, 381]}}, "conductivity_over_relaxation_time_1e18_per_ohm_m_s": {"300 K": [0.0028, 0.028, 0.28, 2.6], "600 K": [0.0017, 0.017, 0.17, 1.6], "900 K": [0.0012, 0.012, 0.12, 1.2]}, "conductivity_over_relaxation_time_by_axis_1e18_per_ohm_m_s": {"best conducting": {"300 K": [0.0042, 0.042, 0.42, 4.0], "600 K": [0.0024, 0.024, 0.24, 2.3], "900 K": [0.0016, 0.016, 0.16, 1.5]}, "second": {"300 K": [0.0039, 0.039, 0.38, 3.6], "600 K": [0.0022, 0.022, 0.22, 2.0], "900 K": [0.0016, 0.016, 0.16, 1.5]}, "third": {"300 K": [0.00028, 0.0028, 0.028, 0.29], "600 K": [0.00046, 0.0046, 0.046, 0.48], "900 K": [0.00051, 0.0051, 0.051, 0.51]}}, "fermi_level_below_the_valence_band_top_eV": {"300 K": [-0.19, -0.13, -0.07, 0.0], "600 K": [-0.43, -0.31, -0.19, -0.07], "900 K": [-0.69, -0.51, -0.34, -0.15]}, "conductivity_mass_in_electron_masses": {"300 K": [10, 10, 10, 11], "600 K": [17, 17, 17, 18], "900 K": [23, 23, 23, 24]}, "seebeck_mass_in_electron_masses": {"300 K": [10, 10, 10, 9.6], "600 K": [8.9, 8.9, 8.9, 8.7], "900 K": [8.7, 8.7, 8.7, 8.7]}, "highest_power_factor_over_relaxation_time_1e10_W_per_m_K2_s": {"300 K": 10, "600 K": 12, "900 K": 12}, "doping_at_that_power_factor_per_cm3": {"300 K": 1e+21, "600 K": 1e+21, "900 K": 1e+21}, "seebeck_coefficient_at_that_power_factor_microvolt_per_K": {"300 K": 200, "600 K": 272, "900 K": 322}, "gap_of_these_bands_eV": 9.34}, "ground_state": {"method": "r²SCAN+rVV10", "program": "dft", "energy_above_hull_meV_per_atom": 0, "magnetic_order": "none"}, "notes_on_the_results": {"notes": ["The holes are so heavy that they may hop rather than move in bands, which the calculation assumes.", "The bands have a gap of 9.34 eV, against a gap of 9.34 eV without spin–orbit coupling. Without spin–orbit coupling the ground state has a narrower gap, of 9.23 eV, but these bands' own was kept.", "Within 0.3 eV of their top, the valence bands have maxima at the zone-boundary point k = (0, 0, 0.5) (one valley), at the zone-boundary point k = (1, 0, 0.5) (one valley, 0.12 eV lower), at a point near k = (0, 0.6, 0) (2 valleys, 0.15 eV lower) and at Γ (one valley, shared by 2 bands, 0.20 eV lower). Here k is in the reciprocal axes of the conventional cell. Valleys with a barrier of under 15 meV between them count as one.", "The highest power factor is sought among the dopings of 10¹⁷ to 10²¹ per cm³ that give the coefficient the carriers' own sign, and leave the Fermi level within 0.5 eV of the gap. At 300, 600 and 900 K it is still rising at one of those limits."]}, "run_times": {"this_property": ["r²SCAN single point, 2 runs (11 atoms): 6 s (72 k-points) and 13 s (300 k-points) on 4 vCPUs (AMD EPYC).", "r²SCAN single point with band energies, 2 runs (11 atoms, 72 k-points): 7 s (bands at 36 k-points) and 13 s (bands at 141 k-points) on 4 vCPUs (AMD EPYC).", "r²SCAN+SOC single point with band energies, 3 runs (11 atoms, 72 k-points): from 7 s (bands at 35 k-points) to 12 s (bands at 86 k-points) on 16 vCPUs (AMD EPYC), summing to 29 s.", "BoltzTraP2, band interpolation and Boltzmann transport (11 atoms, 9 bands, 167 irreducible k-points): 9 s on 4 vCPUs (AMD EPYC).", "BoltzTraP2, band interpolation and search for valleys (11 atoms, 9 bands, 167 irreducible k-points): 4 s on 4 vCPUs (AMD EPYC).", "Together these used 11 vCPU-minutes."]}}